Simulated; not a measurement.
{"formula": "HfZr5", "space_group": "P-62m", "property": "Bader charges", "method": {"name": "r²SCAN, with Bader's analysis of the density", "program": "our DFT code", "known_error": "In our tests on over 100 crystals, our DFT code's and VASP's mean charges of an element differed by 0.01 e in the median, and by about 0.3 e at most, in perchlorates, where our DFT code's match a calculation with all the electrons."}, "notes": ["Sites are numbered by element in the order of the structure's list, and are given only where an element's atoms differ by 0.05 e or more.", "A Bader charge is not an oxidation state: in a salt it's usually smaller, and in an alloy it also counts how the atoms share the space.", "Our own script averages the atoms' charges, and gives any maximum of the density on a bond between two like atoms of a non-metal or metalloid to those atoms.", "Electrons between the atoms, as in an electride, count as an atom's unless the density has a maximum there.", "The values leave out spin–orbit coupling."], "values": {"mean_charges_e": {"Hf": -0.72, "Zr": 0.16}, "charges_of_unlike_sites_e": {"Zr1": 0.21, "Zr2": 0.12}, "mean_basin_volumes_Å3": {"Hf": 27.6, "Zr": 22.4}, "electrons_outside_the_atoms_per_formula_unit": 0.08}, "structure": {"cell": {"a": 5.608, "c": 5.136}, "sites": [["Hf", "1a", 0, 0, 0], ["Zr", "2c", "1/3", "2/3", 0], ["Zr", "3g", 0.3298, 0, 0.5]], "relaxed_in": "r²SCAN", "starting_structure": "a calculated one from the Open Quantum Materials Database"}, "ground_state": {"method": "r²SCAN", "program": "our DFT code", "energy_above_hull_meV_per_atom": 27, "magnetic_order": "none"}, "notes_on_the_results": {"notes": ["The density has maxima away from the nuclei, whose 0.08 electrons per formula unit belong to no atom.", "The remaining notes are on the crystal's structure and ground state.", "Another structure of this formula, one from our own calculations in space group Pmmm, lies 27 meV per atom below the crystal."]}, "run_times": {"this_property": ["Our DFT code, r²SCAN single point with Bader charges (6 atoms, 810 k-points): 52 s on 4 vCPUs (AMD EPYC)."]}}